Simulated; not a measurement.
{"formula": "C8H12N2O3", "space_group": "P2_1", "property": "effective masses", "method": {"name": "r²SCAN+rVV10 without spin–orbit coupling or phonons, as the bare bands' conductivity masses, averaged over each edge's carriers at 300 K", "program": "The DFT code and BoltzTraP2 26.3.1"}, "notes": ["A carrier's mass is the harmonic mean over directions.", "The distance to the next band is the least at one k-point, among the states within 0.1 eV of the edge.", "The remaining notes are on the crystal's structure and ground state.", "In a crystal of molecules, the gap in r²SCAN+rVV10 was typically 35 to 45% narrower than by G₀W₀ in our tests."], "caution": "Some of these results are doubtful; see the notes after them.", "values": {"electron_mass_mₑ": 1.6, "electron_masses_by_direction_mₑ": {"along b": 1.3, "at 2° from the normal to the ab plane": 1.4, "at 2° from a": 2.2}, "electron_density_of_states_mass_mₑ": 1.6, "effective_density_of_conduction_states_at_300_K_per_cm3": 4.9e+19, "conduction_bottom_at": "Γ", "distance_to_the_next_conduction_band_eV": 0.12, "hole_mass_mₑ": 4.1, "hole_masses_by_direction_mₑ": {"at 10° from a": 2.1, "at 10° from the normal to the ab plane": 4.2, "along b": 45}, "hole_density_of_states_mass_mₑ": 5.7, "effective_density_of_valence_states_at_300_K_per_cm3": 3.4e+20, "valence_top_at": "Γ", "distance_to_the_next_valence_band_eV": 0.0}, "structure": {"cell": {"a": 6.326, "b": 8.57, "c": 7.054, "beta": 99.99}, "sites": [["C", "2a", 0.0015, 0, 0.3456], ["C", "2a", 0.1176, 0.518, 0.1591], ["C", "2a", 0.2762, 0.4374, 0.3159], ["C", "2a", 0.2974, 0.5583, 0.4806], ["C", "2a", 0.2953, 0.746, 0.0212], ["C", "2a", 0.3687, 0.6845, 0.355], ["C", "2a", 0.4556, 0.1073, 0.7354], ["C", "2a", 0.4798, 0.1732, 0.9399], ["H", "2a", 0.0474, 0.0111, 0.8161], ["H", "2a", 0.0287, 0.7014, 0.5035], ["H", "2a", 0.0651, 0.7636, 0.2115], ["H", "2a", 0.1265, 0.4764, 0.015], ["H", "2a", 0.2379, 0.3168, 0.3447], ["H", "2a", 0.1984, 0.7161, 0.883], ["H", "2a", 0.3016, 0.8722, 0.038], ["H", "2a", 0.2959, 0.1205, 0.6507], ["H", "2a", 0.3584, 0.2618, 0.9477], ["H", "2a", 0.3974, 0.8017, 0.4128], ["H", "2a", 0.4278, 0.5271, 0.5973], ["H", "2a", 0.4604, 0.0817, 0.0427], ["O", "2a", 0.0892, 0.3667, 0.6939], ["O", "2a", 0.1708, 0.045, 0.2941], ["O", "2a", 0.4852, 0.4425, 0.2636], ["N", "2a", 0.1038, 0.6001, 0.5492], ["N", "2a", 0.1902, 0.6868, 0.1804]], "relaxed_in": "r²SCAN+rVV10", "starting_structure": "a measured one from the Crystallography Open Database"}, "ground_state": {"method": "r²SCAN+rVV10", "program": "dft", "energy_above_hull_meV_per_atom": 180, "magnetic_order": "none"}, "notes_on_the_results": {"notes": ["The remaining notes are on the crystal's structure and ground state.", "Its volume ends 5% smaller than in the measured structure from which it began. The calculation leaves out thermal and zero-point expansion."], "on_the_method": {"known_error": "We have no test on crystals of molecules or on bands as narrow as its holes', whose masses depend strongly on the functional, and whose real carriers often hop as small polarons."}}, "run_times": {"this_property": ["r²SCAN+rVV10 single point with band energies, 5 runs (50 atoms, 36 k-points): from 21 s (bands at 48 k-points) to 93 s (bands at 320 k-points) on 16 vCPUs (Intel Xeon), summing to 4.3 min.", "BoltzTraP2, band interpolation and Boltzmann transport (50 atoms, 6 bands, 341 irreducible k-points): 4 s on 4 vCPUs (AMD EPYC).", "Together these used 69 vCPU-minutes."]}}